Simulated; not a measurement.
{"formula": "CsKTl2I4", "space_group": "P2/m", "property": "effective masses", "method": {"name": "r²SCAN+rVV10 without spin–orbit coupling or phonons, as the bare bands' conductivity masses, averaged over each edge's carriers at 300 K", "program": "The DFT code and BoltzTraP2 26.3.1", "known_error": "Without spin–orbit coupling, masses in compounds of Tl, Pb, Bi, Po or At can be far off, and in our tests on two lead chalcogenides were about four times the measured ones or more."}, "notes": ["A carrier's mass is the harmonic mean over directions.", "The distance to the next band is the least at one k-point, among the states within 0.1 eV of the edge.", "Spin–orbit coupling on its heavy atoms can change the masses markedly.", "Coordinates of k are in the reciprocal axes of the conventional cell.", "The remaining notes are on the crystal's structure and ground state.", "Without spin–orbit coupling, the gap in r²SCAN+rVV10 of a halide of Tl or Pb is typically about 10% too narrow.", "With spin–orbit coupling a gap in r²SCAN+rVV10 is usually too narrow, so it needn't be nearer the real one than the gap without."], "values": {"electron_mass_mₑ": 0.47, "electron_masses_by_direction_mₑ": {"at 2° from c": 0.35, "along b": 0.37, "at 2° from the normal to the bc plane": 1.2}, "electron_density_of_states_mass_mₑ": 0.51, "effective_density_of_conduction_states_at_300_K_per_cm3": 9.1e+18, "conduction_bottom_at": "zone-boundary point k = (0.5, 0, 0)", "distance_to_the_next_conduction_band_eV": 0.6, "hole_mass_mₑ": 1.9, "hole_masses_by_direction_mₑ": {"at 9° from the normal to the bc plane": 1.8, "along b": 1.8, "at 9° from c": 2.1}, "hole_density_of_states_mass_mₑ": 3.7, "effective_density_of_valence_states_at_300_K_per_cm3": 1.8e+20, "valence_top_at": "zone-boundary point k = (0, 0.5, 0.5)", "distance_to_the_next_valence_band_eV": 0.26}, "structure": {"cell": {"a": 8.786, "b": 5.044, "c": 8.798, "beta": 109.22}, "sites": [["Cs", "1a", 0, 0, 0], ["K", "1f", 0, 0.5, 0.5], ["Tl", "1e", 0.5, 0.5, 0], ["Tl", "1g", 0.5, 0, 0.5], ["I", "2m", 0.2588, 0, 0.7419], ["I", "2n", 0.2676, 0.5, 0.2673]], "relaxed_in": "r²SCAN+rVV10", "starting_structure": "a calculated one from the Alexandria database"}, "ground_state": {"method": "r²SCAN+rVV10", "program": "dft", "energy_above_hull_meV_per_atom": 40, "magnetic_order": "none"}, "run_times": {"this_property": ["r²SCAN+rVV10 single point with band energies, 6 runs (8 atoms, 32 k-points): from 6 s (bands at 46 k-points) to 24 s (bands at 320 k-points) on 16 vCPUs (Intel Xeon), summing to 90 s.", "BoltzTraP2, band interpolation and Boltzmann transport (8 atoms, 3 bands, 640 irreducible k-points): 18 s on 4 vCPUs (AMD EPYC).", "Together these used 25 vCPU-minutes."]}}